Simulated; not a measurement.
{"defect": "interstitial F", "place": "0.6 Å into the amorphous SiO₂ from interface 1, the Si face, (0001), of 4H-SiC under SiO₂", "stack": "SiO₂ on the polar faces of 4H-SiC", "series": ["an interstitial at one place by the interface (at atom O253) in a stack of SiO₂ on the polar faces of 4H-SiC, by its element"], "model": "The clean cell has 282 atoms and is 11.1 × 11.1 Å in the plane. It repeats 15 Å of 4H-SiC and 11 Å of amorphous SiO₂, with no vacuum. In the plane the 4H-SiC has r²SCAN's lattice constant (a = 3.078 Å). The film is one small, fully bonded network of about 2.2 g/cm³, which stands in for the glass. Interface 1 has 11 Si–O bonds to the film, with one C adatom on three Si. Interface 2 has eight C–Si and three C–O bonds to the film. The cell is one of 48 networks that were annealed by switching bonds under a model of springs, with eight H atoms on chosen sorts of site. The learned potential PET-MAD relaxed the lowest, and r²SCAN chose among eight for a low energy, a clean gap, a small field in the channel and a usual density. The cell was aged until 47 anneals and pushes with PET-MAD proposed nothing that r²SCAN put 0.01 eV lower. r²SCAN then relaxed its atoms and its period. A real interface has many local structures, and this is only one.", "method": "Plane-wave PAW DFT in our DFT code, with waves that fade out about a cutoff of 510 eV and end at 561, the one k-point (¼, ¼, ¼) and 0.01 eV of Gaussian smearing. The meta-GGA r²SCAN and the screened hybrid HSE06 each relaxed all the atoms, at a fixed lattice. The learned potential PET-MAD, which knows no charge, relaxed 82 starts near this site and proposed 24 forms. Rough neutral single points, and then the relaxed states' orbitals, suggested which charges could be stable with the Fermi level between about -1.6 and 4.7 eV on HSE06's scale below. No charge past ±4 was tried, nor past ±2 in a cell that differs from the clean one only by an O atom or an added H. r²SCAN relaxed the likeliest forms, and some that were built by rule, with the charge +1, 0 or −1. In each charge that it held, it also relaxed any new form among the lowest two that another learned potential found from those forms and 32 or more distortions. That search had two rounds, whose starts and forms are counted together, repeats included. The second had more and other distortions, and handed up to twice as many forms to r²SCAN. HSE06 relaxed the lowest of them and further starts, with the charge +1, 0 or −1. Each charge's lowest state was then solved again, in every functional, with a free spin and a search for lower electronic states. A charge counts only if it stays at the defect. Its periodic images are removed by this study's own solution of Komsa and Pasquarello's model, with a Gaussian charge and a fitted dipole between layers of calculated permittivity, lined up at the far atoms. As a check, HSE06 relaxed each state again in a cell of twice the area, without that search. A layer's band edges are calculated apart, in the same functional on a k-mesh, and lined up by the potential at its inner atoms. They are the bulk material's, and lack a thin layer's confinement, though a monolayer's are those of the lone sheet. A crystal's have r²SCAN's shift from spin–orbit coupling, which nothing else has, and a glass's lie in the tails of its bands. No energy has vibrations or temperature.", "known_errors": "Against 10 measured levels of dangling bonds at Si and SiC under SiO₂, HSE06 was 0.58 eV off on average (28% of the gap). That failed our check, as it did no better between like cases than predicting no change. On Si its +1/0 levels were on average 0.31 eV too low (28%), and its 0/−1 levels 0.13 eV too high (12%). On SiC those of a C adatom over a second-layer C, which may not be the measured centre, were 2.01 eV too high (62%). On the hollow site, which was tried afterwards, its +1/0 level was 0.43 eV too low (13%), and its 0/−1 level 0.92 eV too high (28%). Against 46 measured levels of main-group defects in bulk crystals, placed in the middle of such stacks' channels, HSE06 gave a value for 43, and was 0.13 eV off on average (7% of the gap). That missed our marks, but beat predicting no change between like cases. Against 24 measured levels of transition metals placed likewise, HSE06 was 0.18 eV off on average (13% of the gap). That passed our check. Against 9 measured levels in insulators, which are less surely assigned, HSE06 gave a value for 7, and was 0.54 eV off on average (8% of the insulator's calculated gap), mostly too low. That missed our marks, but beat predicting no change between like cases. Against 36 measured valence offsets at insulators, HSE06 was 0.73 eV off on average (36% of their size), mostly too low. That missed our marks, but beat predicting no change between like cases. HSE06's isotropic hyperfine couplings were a median of 22% from 9 measured ones. That missed our marks, but beat predicting no change between like cases. This stack's HSE06 barrier for holes from 4H-SiC into amorphous SiO₂, at its (0001) face, is 0.64 eV (23%) under the median of 4 laboratories' measurements, which span 1.1 eV. This stack's HSE06 barrier for electrons from the valence edge of 4H-SiC into amorphous SiO₂, at its (0001) face, is 0.72 eV (12%) under one laboratory's measurement. A 4×4 k-mesh moved r²SCAN's formation energies of seven defects by up to 0.03 eV (about 1%) in a stack on Si that is 12 Å wide, and a Si vacancy's by 0.18 eV (about 5%) in one of 11 Å. The search for forms had one round unless the method says two, and it can miss a lower one, above all in a glass. After one round, a harder search put some charge over 0.1 eV lower in r²SCAN in 18 of 70 random defects, by 0.55 eV on average (19% of those formation energies) and up to 1.3. After two, a third round did so in 8 of 50 others, by 0.47 eV on average (23% of those formation energies) and up to 1.0. A state with fewer than two unpaired electrons had our DFT code's light search for lower electronic states, and its standard one lowered none of 180 such states. In 139 defects, VASP's r²SCAN levels on the same structures differed by 0.02 eV on average (0.8% of the first layer's HSE06 gap).", "notes": ["The defect may have further levels in its own layer's wider gap, since a charge whose orbital lies in the bands of 4H-SiC can't be kept on it here."], "conventions": "Edges, levels and orbitals count from each functional's own valence edge of 4H-SiC, where that layer comes nearest to the defect. A formation energy has the Fermi level there, and exchanges atoms with F₂ molecules. Atoms keep their numbers in the clean stack. The near atoms' places count from the defect's centre, with z across the layers. Each is at its periodic image nearest that, so a bond may cross the cell's edge. An IAO charge is an atom's charge in our DFT code's intrinsic atomic orbitals. A distortion includes any shift of whole layers against each other, which so small a cell can exaggerate.", "band_edges_eV": {"HSE06": {"4H-SiC": {"valence": 0.0, "conduction": 3.13}, "amorphous SiO₂": {"valence": -2.21, "conduction": 5.26}}, "HISS": {"4H-SiC": {"valence": 0.0, "conduction": 3.67}, "amorphous SiO₂": {"valence": -2.58, "conduction": 5.96}}, "TASK": {"4H-SiC": {"valence": 0.0, "conduction": 2.96}, "amorphous SiO₂": {"valence": -2.05, "conduction": 6.45}}, "r²SCAN": {"4H-SiC": {"valence": 0.0, "conduction": 2.6}, "amorphous SiO₂": {"valence": -1.79, "conduction": 4.57}}, "G₀W₀ from HSE06, in the bulk crystal, on HSE06's scale, with no like correction to the defect's levels": {"known_error": "G₀W₀'s edges aren't shown to be better than the hybrids'. It has no vertex terms or vibrations, its gap of Si is 1.41 eV, or 26% over the 1.12 measured at room temperature, and a start from r²SCAN made seven crystals' gaps 6 to 15% narrower.", "4H-SiC": {"valence": -0.68, "conduction": 3.01}}}, "lowest held charges as the Fermi level rises through the gap of 4H-SiC": {"HSE06": ["+1", "0", "−1"], "HISS": ["+1", "0", "−1"], "TASK": ["0", "−1"], "r²SCAN": ["0", "−1"]}, "charge_transition_levels": [{"charges": "+1/0", "eV": {"HSE06": 0.36, "HISS": 0.67, "TASK": -0.37, "r²SCAN": -0.18}, "against 4H-SiC": {"in the gap": ["HSE06", "HISS"], "under the valence edge": ["TASK", "r²SCAN"]}, "in_HSE06": {"both_charges_can_be_the_lowest": true, "mass_weighted_distortion_angstrom_root_u": 4.9, "note": "The two charges differ in their bonds, so the distortion and any relaxation energy include that rebonding, which may have a barrier.", "from the edges of 4H-SiC, eV": {"over_valence": 0.36, "under_conduction": 2.78}, "from the edges of amorphous SiO₂, eV": {"over_valence": 2.57, "under_conduction": 4.91}, "at the fixed atoms of charge +1": {"vertical_level_eV": 2.94, "relaxation_energy_eV": 2.59}, "eV in a cell of twice the area": 0.39}}, {"charges": "0/−1", "eV": {"HSE06": 0.58, "HISS": 1.01, "TASK": 0.35, "r²SCAN": 0.25}, "against 4H-SiC": {"in the gap": ["HSE06", "HISS", "TASK", "r²SCAN"]}, "in_HSE06": {"both_charges_can_be_the_lowest": true, "mass_weighted_distortion_angstrom_root_u": 8.2, "note": "The two charges differ in their bonds, so the distortion and any relaxation energy include that rebonding, which may have a barrier.", "from the edges of 4H-SiC, eV": {"over_valence": 0.58, "under_conduction": 2.56}, "from the edges of amorphous SiO₂, eV": {"over_valence": 2.78, "under_conduction": 4.69}, "at the fixed atoms of charge 0": {"vertical_level_eV": 2.26, "relaxation_energy_eV": 1.69}, "eV in a cell of twice the area": 0.6}}], "U = E(q+1) + E(q−1) − 2E(q), in eV, by q": {"0": {"HSE06": 0.22, "HISS": 0.35, "TASK": 0.72, "r²SCAN": 0.43}}, "charge_states": [{"charge": "+1", "formation_energy_eV": {"HSE06": -1.03, "HISS": -1.61, "r²SCAN": -0.82}, "in_HSE06": {"net_spin_moment_mu_B": 0, "atoms": [{"atom": "F283", "bonds_angstrom": {"C162": 1.633, "Si174": 1.652}, "bond_angles_degrees": [127.4], "iao_charge": -0.31}, {"atom": "C162", "bonds_angstrom": {"F283": 1.633, "Si167": 1.889, "Si169": 1.896, "Si147": 1.924}, "bond_angles_degrees": [89.7, 89.8, 114.3, 115.2, 120.6, 122.8], "iao_charge": -0.57, "iao_charge_in_the_clean_stack": -1.08}, {"atom": "Si174", "bonds_angstrom": {"O241": 1.593, "F283": 1.652, "C156": 1.818, "C161": 1.835}, "bond_angles_degrees": [94.8, 102.2, 106.0, 110.1, 118.6, 120.3], "iao_charge": 1.5, "iao_charge_in_the_clean_stack": 1.29}], "new_bonds_angstrom": {"C162–F283": 1.63, "Si174–F283": 1.65}, "broken_bonds_angstrom": {"C162–Si174": 2.94}, "largest_move_of_a_host_atom_angstrom": {"within 5 Å": 0.57, "beyond": 0.32}, "localised_orbitals": [{"eV": 2.67, "spin": "both", "filling": 0.0, "share_on_the_near_atoms": 0.74, "largest_shares": {"C162": 0.4, "F283": 0.14}}], "included_correction_for_periodic_images_eV": 0.1, "near_atoms_angstrom": {"F283": [-0.07, 0.19, -0.81], "Si174": [-0.51, -1.38, -1.03], "O241": [-0.77, -1.67, 0.52], "O253": [1.76, 1.51, 0.31], "C162": [0.21, 1.32, -1.96], "O238": [-1.4, 2.13, 0.33], "Si169": [1.96, 1.57, -1.28], "C161": [0.99, -2.1, -1.81], "Si167": [-1.24, 2.34, -1.29], "Si220": [-0.97, -2.08, 2.08], "C156": [-2.08, -1.34, -1.93], "Si215": [1.85, 1.71, 1.91], "O225": [-3.17, 0.14, 0.29], "O250": [2.01, 0.23, 2.56], "Si219": [-2.79, 1.56, 0.98], "Si177": [2.73, -1.55, -1.26], "O235": [0.52, -2.03, 2.68], "Si147": [0.1, 0.93, -3.84]}}, "change of HSE06's formation energy in a cell of twice the area, eV": -0.08}, {"charge": "0", "formation_energy_eV": {"HSE06": -0.68, "HISS": -0.95, "r²SCAN": -0.99}, "in_HSE06": {"net_spin_moment_mu_B": 1, "atoms": [{"atom": "F283", "bonds_angstrom": {"Si174": 1.593}, "iao_charge": -0.51}, {"atom": "C162", "bonds_angstrom": {"Si147": 1.838, "Si167": 1.847, "Si169": 1.854}, "bond_angles_degrees": [116.0, 116.2, 117.5], "iao_charge": -0.88, "iao_charge_in_the_clean_stack": -1.08}, {"atom": "Si174", "bonds_angstrom": {"F283": 1.593, "O241": 1.628, "C156": 1.869, "C161": 1.877}, "bond_angles_degrees": [92.4, 100.4, 111.7, 112.5, 112.6, 124.1], "iao_charge": 1.5, "iao_charge_in_the_clean_stack": 1.29}], "new_bonds_angstrom": {"Si174–F283": 1.59}, "broken_bonds_angstrom": {"C162–Si174": 2.84}, "largest_move_of_a_host_atom_angstrom": {"within 5 Å": 1.01, "beyond": 0.47}, "hirshfeld_spins": {"C162": 0.55}, "hyperfine_couplings_MHz": [{"atom": "F283", "isotope": "F-19", "isotropic": 217.5, "principal_values": [124.3, 127.4, 400.8]}, {"atom": "C162", "isotope": "C-13", "isotropic": 80.6, "principal_values": [16.7, 16.8, 208.3]}, {"atom": "C125", "isotope": "C-13", "isotropic": 27.6, "principal_values": [21.7, 21.9, 39.3]}, {"atom": "Si167", "isotope": "Si-29", "isotropic": 33.8, "principal_values": [31.6, 34.2, 35.8]}], "localised_orbitals": [{"eV": 2.16, "spin": "down", "filling": 0.0, "share_on_the_near_atoms": 0.7, "largest_shares": {"C162": 0.5}}], "included_correction_for_periodic_images_eV": 0.0, "near_atoms_angstrom": {"F283": [0.0, 0.0, 0.0], "Si174": [-0.47, -1.25, -0.88], "O241": [-0.93, -2.09, 0.44], "C162": [0.19, 1.27, -2.03], "O253": [1.85, 1.6, 0.3], "O238": [-1.42, 2.16, 0.33], "Si169": [1.88, 1.52, -1.31], "Si167": [-1.2, 2.25, -1.3], "C161": [0.98, -2.05, -1.77], "C156": [-2.04, -1.29, -1.88], "Si220": [-1.01, -2.19, 2.05], "Si215": [1.86, 1.73, 1.89], "O225": [-3.19, 0.14, 0.29], "O250": [2.01, 0.24, 2.54], "O235": [0.5, -2.0, 2.59], "Si219": [-2.79, 1.57, 0.97], "Si177": [2.73, -1.54, -1.26], "Si147": [0.11, 0.98, -3.84]}}, "change of HSE06's formation energy in a cell of twice the area, eV": -0.05}, {"charge": "−1", "formation_energy_eV": {"HSE06": -0.1, "HISS": 0.07, "r²SCAN": -0.74}, "in_HSE06": {"net_spin_moment_mu_B": 0, "atoms": [{"atom": "F283", "bonds_angstrom": {"Si174": 1.717}, "iao_charge": -0.56}], "new_bonds_angstrom": {"Si174–F283": 1.72}, "largest_move_of_a_host_atom_angstrom": {"within 5 Å": 0.47, "beyond": 0.14}, "included_correction_for_periodic_images_eV": 0.11, "near_atoms_angstrom": {"F283": [1.04, -0.43, 0.02], "Si174": [-0.24, -0.85, -1.04], "O241": [-0.99, -1.4, 0.4], "C162": [0.09, 0.93, -1.87], "O238": [-1.4, 2.01, 0.33], "O253": [1.81, 1.83, 0.3], "Si169": [1.81, 1.46, -1.28], "Si167": [-1.18, 2.15, -1.3], "Si220": [-0.99, -1.91, 1.91], "C161": [1.01, -2.07, -1.87], "C156": [-2.01, -1.27, -1.93], "O235": [0.52, -1.84, 2.52], "Si215": [1.86, 1.87, 1.89], "O250": [2.09, 0.39, 2.52], "O225": [-3.3, 0.15, 0.27], "Si219": [-2.83, 1.55, 0.96], "Si177": [2.73, -1.56, -1.25]}}, "change of HSE06's formation energy in a cell of twice the area, eV": -0.02, "higher_forms_without_the_electronic_search": {"r²SCAN": [{"eV_higher": 0.07, "net_spin_moment_mu_B": 0, "new_bonds_angstrom": {"Si215–F283": 1.75}}, {"eV_higher": 2.02, "net_spin_moment_mu_B": 0, "new_bonds_angstrom": {"Si169–F283": 2.05, "Si174–O253": 1.88, "Si177–O253": 1.93, "Si215–F283": 1.61}, "broken_bonds_angstrom": {"Si215–O253": 3.24}}]}}], "agreement_of_the_functionals": {"formation_energies_of_one_sign": "2 of 3"}, "run_times": ["r²SCAN relaxation in our DFT code (282 atoms): 48 s on 16 vCPUs (AMD EPYC).", "search of the defect's forms with the learned potential PET-MAD, 2 runs (283 atoms): 713 to 891 s each on 16 vCPUs (AMD EPYC).", "r²SCAN single point with a search for lower states in our DFT code (282 atoms): 100 s on 16 vCPUs (AMD EPYC).", "r²SCAN rough single points on the proposed forms in our DFT code, 4 runs (283 atoms): 106 to 115 s each on 16 vCPUs (AMD EPYC 9755, Intel Xeon 6975P-C).", "r²SCAN relaxation in our DFT code, 17 runs (282 to 283 atoms): 10 to 19 s each on one H100.", "relaxations with a learned potential, and not DFT, 6 runs (283 atoms): 9 to 19 s each on one shared H100.", "r²SCAN single point with a search for lower states in our DFT code, 3 runs (283 atoms): 13 to 14 s each on one H100.", "HSE06 relaxation in our DFT code (282 atoms): 221 s on 16 vCPUs (AMD EPYC).", "HSE06 single point with a search for lower states in our DFT code (282 atoms): 29 s on one H200.", "HSE06 relaxation in our DFT code, 6 runs (283 to 565 atoms): 18 to 57 s each on one H100.", "HSE06 single point with a search for lower states in our DFT code, 5 runs (283 atoms): 30 to 40 s each on one H100.", "HISS single point with a search for lower states in our DFT code, 3 runs (283 atoms): 51 to 65 s each on one H100.", "HISS single point with a search for lower states in our DFT code (282 atoms): 53 s on one H200.", "TASK single point with a search for lower states in our DFT code, 3 runs (283 atoms): 12 to 14 s each on one H100.", "TASK single point with a search for lower states in our DFT code (282 atoms): 84 s on 16 vCPUs (AMD EPYC).", "HSE06 relaxation in our DFT code (564 atoms): 32 s on one H200."]}